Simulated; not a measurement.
{"formula": "La2Ru2Zn2C", "space_group": "C2/m", "property": "orbital make-up of the electronic states", "method": {"name": "r²SCAN, with Löwdin's projections of the states", "program": "our DFT code", "known_error": "In our tests on 61 crystals, our DFT code and VASP agreed within 0.05 eV on a centre and 1 point on a share nine times in ten, but another choice of orbitals often changes a share by 10 to 60% of itself, and typically moves a centre by 0.1 eV, or by 0.3 for an early metal's d and 0.7 for a metal's p."}, "notes": ["Our DFT code projects the states on free atoms' orbitals, made orthogonal by Löwdin's method, and our own script averages over energy, so counts and shares are approximate.", "A shell's centre is the mean energy of the middle 80% of its filled states, over all its element's atoms, and its marks are the means around their 10% and 90% points. Its count includes its share of the bonds, so a formally empty shell has one too.", "In our tests against measurement (in arXiv:1505.05245 and arXiv:2007.11150), r²SCAN put the d states of Zn and Cd 1.6 to 3.2 eV too high.", "Energies are from the Fermi level, and states are counted down to −12 eV, or −17 for La 5d, Zn 3d and C 2p. A shell may have gaps between its marks, so its centre is a mean and needn't be a level. Weight in a distant band can pull a mark far out, and the centre too.", "Densities of states are of both spins, and are converged to about 5%, except beside narrow peaks and in dips. Those at the Fermi level are averaged over about 0.1 eV, so beside a steep edge they take in its tail.", "The rest of the states lies in shells that aren't named, such as most elements' outer s, or in no orbital, as between the atoms. Most metals' empty p shells aren't projected on, so their neighbours' counts and shares take in part of that weight.", "The d shell of La is wide enough to take in part of the neighbours' states, so its weight in the filled states and at the Fermi level can be too high.", "The f shell of La is empty in the free atom, so its count is mixed in from other states, and its weight in the filled states and at the Fermi level depends much on the projection."], "structure": {"cell": {"a": 10.872, "b": 4.121, "c": 7.531, "beta": 127.16}, "sites": [["La", "4i", 0.4338, 0, 0.7096], ["Ru", "4i", 0.196, 0, 0.0675], ["Zn", "4i", 0.1427, 0, 0.6853], ["C", "2a", 0, 0, 0]], "relaxed_in": "r²SCAN", "starting_structure": "a calculated one from the Alexandria database"}, "values": {"filled_shells": {"La 5d": {"electrons_per_atom": 2.3, "centre_eV": -2.27, "lower_mark_eV": -6.3, "upper_mark_eV": -0.4}, "La 4f": {"electrons_per_atom": 0.2, "centre_eV": -1.82, "lower_mark_eV": -5.3, "upper_mark_eV": -0.2}, "Ru 4d": {"electrons_per_atom": 7.4, "centre_eV": -2.48, "lower_mark_eV": -5.1, "upper_mark_eV": -0.8}, "Zn 3d": {"electrons_per_atom": 9.9, "centre_eV": -7.24, "lower_mark_eV": -7.4, "upper_mark_eV": -7.0}, "C 2p": {"electrons_per_atom": 2.9, "centre_eV": -4.25, "lower_mark_eV": -5.3, "upper_mark_eV": -1.6}}, "states_at_the_fermi_level_per_eV_per_atom": 0.59, "mean_states_per_eV_per_atom_in_ranges_from_the_fermi_level": {"−1.5 to 0 eV": 0.75, "−0.3 to 0 eV": 0.51, "0 to 0.3 eV": 0.6, "0 to 1.5 eV": 0.66}, "shares_at_the_fermi_level_percent": {"Ru 4d": 33, "La 5d": 32, "C 2p": 6, "La 4f": 4, "Zn 3d": 1, "the rest": 24}, "states_at_the_fermi_level_per_eV_per_atom_of_its_element": {"La 5d": 0.65, "La 4f": 0.09, "Ru 4d": 0.68, "Zn 3d": 0.015, "C 2p": 0.24}}, "ground_state": {"method": "r²SCAN", "program": "our DFT code", "energy_above_hull_meV_per_atom": 29, "magnetic_order": "none"}, "notes_on_the_results": {"notes": ["Within 1.5 eV of the Fermi level the density of states, per eV and atom and averaged over about 0.1 eV, is highest (1.09) at −1.20 eV. It stays above half of that from −2.93 to −0.43 eV, which reaches beyond those 1.5 eV. Within 1.5 eV of the Fermi level it is lowest (0.48) at −0.20 eV."]}, "run_times": {"this_property": ["Our DFT code, r²SCAN single point with density of states (7 atoms, 10×10×10 k-mesh, 18×18×18 k-mesh for the density of states): 57 s on 16 vCPUs (AMD EPYC)."]}}